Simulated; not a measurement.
{"formula": "Fr2OsO2F4", "space_group": "C2/m", "property": "spin–orbit splittings at the band edges", "method": {"name": "r²SCAN with spin–orbit coupling", "program": "dft", "known_error": "In our tests on 11 semiconductors with no atom heavier than tellurium, r²SCAN's split-off energies were typically 5% under the measured ones (in Carrier and Wei, arXiv:cond-mat/0403409), while its gaps are usually too narrow, and its spin splittings have had only one test against measurement (Sakano et al., arXiv:1205.3005)."}, "notes": ["The bands, and so the gap, were made self-consistent with spin–orbit coupling, with no atom moved.", "The crystal has an inversion, which with time reversal keeps every level twofold, so no band's spins are split.", "Coordinates of k are in the reciprocal axes of the conventional cell.", "The remaining notes are on the crystal's structure and ground state.", "Nearly all the compounds of Fr from which the hull is built are copies of like elements' compounds, so a missing competing phase is likelier than usual.", "The gap in r²SCAN is typically 20 to 30% too narrow, by our tests."], "values": {"r²SCAN_gap_without_the_coupling_eV": 1.63, "r²SCAN_gap_with_the_coupling_eV": 1.61, "valence_top_at": "near k = (0.04, 0.37, −0.42)", "conduction_bottom_at": "zone-boundary point k = (0.5, 0.5, −0.5)", "valence_spin_splitting_meV": 0, "valence_spin_splitting_coefficient_α_eV_Å": 0, "conduction_spin_splitting_meV": 0, "conduction_spin_splitting_coefficient_α_eV_Å": 0}, "structure": {"cell": {"a": 10.926, "b": 6.477, "c": 5.08, "beta": 90.34}, "sites": [["Fr", "4i", 0.335, 0, 0.7012], ["Os", "2a", 0, 0, 0], ["O", "4i", 0.1263, 0, 0.2095], ["F", "8j", 0.0771, 0.2249, 0.7936]], "relaxed_in": "r²SCAN", "starting_structure": "a guess, made by putting other elements into another crystal's structure, with its cell estimated from like compounds, by learned potentials and a fit to DFT's volumes"}, "ground_state": {"method": "r²SCAN", "program": "dft", "energy_above_hull_meV_per_atom": 0, "magnetic_order": "none"}, "notes_on_the_results": {"notes": ["Without the coupling, neither edge is a threefold level that lies clear of the other bands, so no split-off energy is given."]}, "run_times": {"this_property": ["r²SCAN+SOC single point with band energies (9 atoms, 50 k-points, with a search for the band edges over many further k-points): 1.9 min on 16 vCPUs (Intel Xeon)."]}}